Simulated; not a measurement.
{"formula": "CaZrNi2As2", "space_group": "P6_3/mmc", "property": "relaxed structure and formation energy", "method": {"name": "r²SCAN", "program": "dft", "known_error": "On compounds other than oxides and halides in our tests, it missed measured formation enthalpies by 0.06 eV per atom and volumes by 1.6% on average. Its competing phases and elements may have used any of our builds. Put on one zero, their energies agreed within 0.13 meV per atom in nine of ten, but about one magnetic run in fifty ended in another state."}, "notes": ["A learned potential took the relaxation's first steps, and DFT finished it. No distortion of lower symmetry was looked for, except any that an order of spins or orbitals brings, so the crystal may be unstable against one.", "The hull is built from a list of measured and predicted phases of these elements, in the same method. Most of those were relaxed by a learned potential and then loosely by DFT, which in a few left the potential's cell as it was.", "In our tests the cohesive energies of 22 transition metals missed by 0.4 eV per atom on average, and a compound carries its elements' errors in proportion.", "The states at the Fermi level are averaged over about 0.1 eV.", "Our list of phases has no other structure of this formula, so none was compared."], "values": {"formation_energy_eV_per_atom": -0.962, "energy_above_hull_meV_per_atom": 0, "cohesive_energy_eV_per_atom": 4.77, "band_gap_eV": 0.0, "states_at_fermi_level_per_eV_per_atom": 0.36, "unenhanced_sommerfeld_coefficient_mJ_per_K2_per_mol_of_atoms": 0.84, "density_g_per_cm3": 6.29, "volume_Å3_per_atom": 17.54, "magnetic_order": "none", "dimensions_of_bonding": 3, "is_polar": false, "nearest_neighbours_Å": {"Ni–As": 2.29, "Zr–Ni": 2.82, "Ca–As": 3.08}, "neighbours": {"Ca": "6 As at 3.08 Å [CaAs₆ trigonal prism]", "Zr": "6 Ni at 2.82 Å and 6 As at 2.91 Å [ZrAs₆ octahedron, angles 86 to 94°]", "Ni": "3 As at 2.29 Å and 3 Zr at 2.82 Å [NiAs₃ trigonal plane]", "As": "3 Ni at 2.29 Å, 3 Zr at 2.91 Å and 3 Ca at 3.08 Å"}, "shortest_distances_of_other_pairs_Å": {"Ca–Ni": 3.19, "Ca–Zr": 3.87, "Ca–Ca": 3.96, "Zr–Zr": 3.96, "Ni–Ni": 3.96}, "lowest_mixture_of_other_formulas": [{"formula": "Zr3Ni7As4", "space_group": "C2/m", "share_of_atoms": 0.606, "formation_energy_eV_per_atom": -0.725, "structure_is_by_analogy": true}, {"formula": "Ca4As3", "space_group": "Pbam", "share_of_atoms": 0.242, "formation_energy_eV_per_atom": -1.372, "structure_is_from": "the Materials Project"}, {"formula": "CaZrAs2", "space_group": "R-3m", "share_of_atoms": 0.113, "formation_energy_eV_per_atom": -1.407, "structure_is_from": "Alexandria"}, {"formula": "Zr2Ni7", "space_group": "C2/m", "share_of_atoms": 0.039, "formation_energy_eV_per_atom": -0.402, "structure_is_from": "the Materials Project"}], "energy_above_that_mixture_meV_per_atom": -16}, "structure": {"cell": {"a": 3.962, "c": 15.479}, "sites": [["Ca", "2b", 0, 0, 0.25], ["Zr", "2a", 0, 0, 0], ["Ni", "4f", "1/3", "2/3", 0.1067], ["As", "4f", "1/3", "2/3", 0.6164]], "relaxed_in": "r²SCAN", "before_relaxation": {"source": "a calculated one, made by putting other elements into a structure from the Materials Project or the Crystallography Open Database and relaxing it with the learned potential PET-OMat", "space_group": "P6_3/mmc", "cell": {"a": 4.001, "c": 15.408}, "sites": [["Ca", "2b", 0, 0, 0.25], ["Zr", "2a", 0, 0, 0], ["Ni", "4f", "1/3", "2/3", 0.1067], ["As", "4f", "1/3", "2/3", 0.6164]]}}, "notes_on_the_results": {"notes": ["Through its 6 As, Ca shares faces with 2 Zr, edges with 6 Ca and 6 Ni, and corners with 12 Zr and 6 Ni. Through its 6 As, Zr shares faces with 2 Ca, edges with 6 Zr and 6 Ni, and corners with 12 Ca and 6 Ni. Through its 3 As, Ni shares edges with 3 Ca and 3 Zr, and corners with 3 Ca, 3 Zr and 6 Ni (Ni–As–Ni 120°).", "The formation energy is relative to fcc Ca, ω-Zr (lower in r²SCAN than its usual form), ferromagnetic fcc Ni and black As (not its usual form).", "No lower state came from starting with parallel spins."]}, "run_times": {"relaxation_and_ground_state": ["The learned potential PET-OMat, first guess at the structure, which DFT may not use (12 atoms): 10 s on 4 vCPUs (Intel Xeon).", "r²SCAN single point, 5 runs (12 atoms): from 7 s (243 k-points, light settings) to 39 s (588 k-points) on 4 vCPUs (Intel Xeon), summing to 1.7 min.", "r²SCAN relaxation (12 atoms, 300 k-points, 5 steps): 19 s on 4 vCPUs (Intel Xeon 6975P-C).", "r²SCAN single point with band energies (12 atoms, 300 k-points, bands at 123 k-points): 27 s on 4 vCPUs (Intel Xeon 6975P-C).", "Together these used 11 vCPU-minutes."]}}